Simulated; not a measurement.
{"formula": "CoBO3", "space_group": "R-3c", "property": "self-trapping of a carrier as a small polaron", "of": {"carrier": "hole"}, "method": {"name": "r²SCAN supercell at one k-point, searched from several distortions in PBEsol, with the carrier's self-interaction avoided by taking its energy from an orbital of the distorted, neutral cell and its forces from a run with a twentieth of it, and corrected for the cell's size", "program": "VASP 6.6.1, with our DFT code for the permittivities, and pydefect 0.10.1 for the correction", "known_error": "In 34 cases in oxides and halides, of which only three were free holes, it agreed with measurement on whether a carrier traps itself."}, "notes": ["The remaining notes are on the crystal's structure and ground state.", "The gap in r²SCAN is typically 20 to 30% too narrow, by our tests."], "values": {"trapping_energy_eV": null}, "structure": {"cell": {"a": 4.448, "c": 13.652}, "sites": [["Co", "6b", 0, 0, 0], ["B", "6a", 0, 0, 0.25], ["O", "18e", 0.3086, 0, 0.25]], "relaxed_in": "r²SCAN", "starting_structure": "a calculated one from the Open Quantum Materials Database"}, "ground_state": {"method": "r²SCAN", "program": "our DFT code", "energy_above_hull_meV_per_atom": 42, "magnetic_order": "none"}, "notes_on_the_results": {"notes": ["The supercell has 110 atoms, and its images lie 9.5 Å apart. In that cell, at one mean-value k-point, away from Γ, VASP relaxed five starting distortions with PBEsol, in which none gave a state that counts as trapped, and then the likeliest of them with r²SCAN. In r²SCAN, at that k-point, the undistorted cell's highest filled orbital is 60% on Co and 40% on O, counting only what lies within spheres about the atoms. The hole's level is the energy of the highest filled orbital of the distorted, neutral cell.", "No starting structure that finished left the hole localised."]}, "run_times": {"this_property": ["Our DFT code, r²SCAN single point (10 atoms, 100 k-points): 5 s on 4 vCPUs (Intel Xeon).", "Our DFT code, r²SCAN DFPT Γ-point phonons, permittivity and Born charges with their ground state (10 atoms, 320 k-points, further k-points of its own for the field's response): 26 s on 16 vCPUs (Intel Xeon).", "pydefect, finite-size charge corrections, 2 runs: 3 to 4 s each on 4 vCPUs (AMD EPYC)."]}}